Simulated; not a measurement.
{"material": "amorphous Ge₂₆Si₅Se₆₉", "nominal_atomic_percent": {"Ge": 26.0, "Se": 69.0, "Si": 5.0}, "how_its_cells_were_made": "A learned potential (a NEP) cooled 6 melts of about 100 atoms (starting temperature 1200 K) at 0.7 K/ps, under 0.3 GPa, and another, PET-MAD, annealed them. VASP, in r²SCAN+rVV10 without spin, then relaxed each glass's atoms and volume at 0 K. The melts were cooled under a load, which was chosen to bring six trial glasses near their measured densities. So fast a quench leaves more disorder than a real glass has, and the composition may really crystallise or unmix.", "cell": "Number 2 of 6. One cell's values scatter about the glass's.", "atoms_in_the_cell": {"Ge": 26, "Se": 69, "Si": 5}, "structure": {"method": "A learned potential's quench, last relaxed in r²SCAN+rVV10 by our DFT code.", "cubic_cell_side_angstrom": 14.664, "positions_angstrom": {"Ge": [[4.31, 5.45, 13.96], [9.91, 13.85, 4.01], [2.13, 2.03, 4.61], [1.86, 11.8, 12.88], [8.57, 8.14, 9.02], [13.5, 12.34, 12.82], [13.16, 10.65, 7.85], [1.57, 5.13, 5.3], [3.4, 9.77, 5.19], [8.01, 6.56, 6.39], [7.52, 0.96, 9.68], [6.89, 1.26, 4.28], [13.01, 8.56, 10.07], [8.13, 5.31, 14.2], [5.2, 10.17, 7.99], [11.81, 1.11, 2.5], [3.72, 8.98, 14.01], [0.14, 5.87, 8.36], [9.23, 10.65, 14.63], [0.48, 10.49, 4.57], [11.95, 10.42, 13.01], [2.67, 5.06, 10.86], [8.94, 3.55, 11.17], [1.23, 3.41, 13.78], [5.13, 13.14, 9.97], [12.65, 4.13, 0.82]], "Se": [[8.07, 14.19, 5.4], [0.16, 3.29, 4.76], [11.99, 14.15, 12.85], [1.98, 6.86, 9.49], [2.57, 1.15, 6.82], [9.7, 10.56, 12.28], [0.12, 6.77, 6.15], [5.42, 0.36, 2.65], [3.39, 2.95, 9.96], [5.82, 9.22, 12.97], [7.59, 14.57, 11.79], [0.5, 12.71, 11.16], [6.14, 5.78, 0.75], [11.35, 10.08, 9.23], [11.49, 10.57, 0.7], [4.06, 8.35, 6.96], [3.6, 11.56, 9.13], [7.19, 12.38, 10.87], [7.07, 3.29, 9.79], [0.32, 4.16, 1.17], [11.85, 0.35, 4.76], [7.5, 12.31, 0.13], [10.25, 11.52, 4.37], [13.02, 9.55, 5.61], [11.64, 3.42, 2.84], [5.99, 11.63, 6.23], [9.56, 5.83, 1.42], [2.81, 6.99, 0.28], [9.07, 8.62, 6.58], [0.74, 5.09, 12.21], [3.56, 3.2, 14.15], [8.14, 2.82, 3.02], [0.26, 9.58, 8.99], [6.89, 6.39, 8.43], [12.96, 8.33, 12.41], [3.3, 4.75, 6.86], [11.95, 2.82, 13.64], [3.9, 13.73, 3.93], [2.08, 9.5, 12.41], [11.66, 6.28, 0.51], [13.77, 0.44, 1.41], [0.71, 1.23, 12.95], [13.88, 11.97, 3.23], [0.29, 12.01, 0.01], [4.23, 10.5, 1.17], [9.47, 4.69, 6.03], [3.72, 3.37, 3.35], [5.78, 0.08, 8.32], [1.85, 8.86, 3.57], [8.19, 3.09, 13.42], [9.89, 14.55, 1.75], [6.62, 6.11, 4.48], [4.7, 6.0, 11.7], [13.01, 12.82, 6.9], [10.66, 2.01, 10.5], [7.99, 9.05, 1.21], [3.79, 14.44, 11.46], [0.05, 3.52, 8.46], [1.98, 11.53, 6.04], [1.89, 0.06, 3.31], [12.65, 6.39, 9.22], [2.8, 5.58, 3.36], [8.34, 6.84, 12.39], [6.69, 9.68, 9.7], [6.23, 2.66, 6.04], [9.67, 0.96, 8.63], [5.48, 10.45, 4.26], [3.87, 13.01, 13.31], [10.04, 5.63, 11.3]], "Si": [[7.62, 4.1, 4.86], [12.41, 11.73, 4.95], [13.31, 1.02, 13.9], [6.34, 10.32, 0.25], [2.26, 3.09, 7.98]]}}, "density": {"method": "The volume that VASP's r²SCAN+rVV10 gave after the learned potential's quench.", "known_error": "It was about 4% under the measured density in 32 chalcogenide glasses and films.", "g_per_cm3": 3.94}, "thermal_conductivity": {"method": "Calculated by the harmonic theory of Allen and Feldman, in r²SCAN+rVV10 without spin, by our plane-wave PAW DFT code. That relaxed the cell's atoms again at its volume, to 0.003 eV/Å, and found its force constants by perturbation theory, at 300 eV and Γ. They were interpolated to 4×4×4 wavevectors, with the long-ranged forces of the Born charges. A mode's diffusivity sums its couplings to the others by the heat flux, and we gave that sum's delta function a Gaussian's standard deviation of 0.42 meV, which is four spacings of the lower half of the modes. The modes have Bose–Einstein statistics, and the structure is frozen at every temperature. Anharmonicity, the long free paths of sound waves, any electrons' heat and a film's interfaces are left out.", "known_error": "It usually reads low, and it failed its check on changes. For about 35 chalcogenide glasses and films at room temperature, it gave a median of about 0.75 of the measured value, and 0.6 to 1.15 for eight in ten. Most bulk selenides read about 0.7, as did Ge₂Sb₂Te₅, the best-measured film, while one laboratory's films and two Te-rich glasses mostly read high. It followed the changes among bulk Ge–Ga–Se glasses, but among like tellurides it did worse than assuming none. Other temperatures are unchecked, and many such glasses soften or crystallise below 600 K.", "cautions": ["Some of these results are doubtful; see the notes after them."], "at_300_k_w_per_m_k": 0.125, "along_x_y_and_z_at_300_k_w_per_m_k": [0.139, 0.131, 0.105], "by_temperature_w_per_m_k": {"100 K": 0.11, "150 K": 0.118, "200 K": 0.122, "250 K": 0.124, "300 K": 0.125, "400 K": 0.126, "500 K": 0.127, "600 K": 0.127}, "notes_on_the_results": {"cautions": ["In this cell, some interpolated modes away from Γ are imaginary, and are left out."]}}, "dielectric_response": {"method": "Perturbation theory in r²SCAN+rVV10 by our DFT code, on one shifted k-point, with the ions' part from the harmonic modes at Γ. One soft mode can dominate that part in a cell.", "known_error": "These weren't checked against measurements, and defect levels in a quenched cell's gap can inflate them. In 99 chalcogenide cells the electronic constant was a median 6% above that of a method in VASP, and the static one 9%. In this cell, the program warned that the k-points may be too few for this response.", "electronic_dielectric_constant": 5.69, "static_dielectric_constant": 7.75, "mean_born_charges_e": {"Ge": 2.19, "Se": -0.99, "Si": 2.25}}, "run_times": ["r²SCAN+rVV10 relaxation, perturbation theory with a field and Allen–Feldman sums in our DFT code (100 atoms): 1,252 s on 16 vCPUs (AMD EPYC)."]}